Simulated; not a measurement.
{"formula": "KSbSe2", "space_group": "P-1", "property": "relaxed structure and ground state", "method": {"name": "optB86b-vdW", "program": "VASP 6.6.1", "in_general": "The crystal is relaxed with density functional theory in VASP, a plane-wave PAW code, using optB86b-vdW, a nonlocal van der Waals functional, with spin. DFT starts from a learned potential's guess (PET-MAD or PET-OMat) where that lies near the starting structure, and from the starting structure too where the guess goes far. A few collinear magnetic orders are tried wherever a moment survives, and the relaxation keeps the starting symmetry unless such an order lowers it. All this is at 0 K, for perfectly ordered crystals, without zero-point energy, spin–orbit coupling or a Hubbard U. VASP gives the energies, forces and stresses, and our own optimiser moves the atoms and the cell, with the stress corrected for the finite cutoff."}, "values": {"volume_Å3_per_atom": 30.31, "density_g_per_cm3": 4.37, "formation_energy_eV_per_atom": -0.714, "band_gap_eV": 1.29, "least_direct_gap_eV": 1.34, "magnetic_order": "none"}, "structure": {"cell": {"a": 6.436, "b": 6.414, "c": 12.482, "alpha": 99.29, "beta": 99.38, "gamma": 102.94}, "sites": [["K", "2i", 0.0615, 0.3139, 0.1523], ["K", "2i", 0.4221, 0.7327, 0.5882], ["Sb", "2i", 0.0763, 0.2024, 0.6487], ["Sb", "2i", 0.4868, 0.7704, 0.0862], ["Se", "2i", 0.0621, 0.2199, 0.4064], ["Se", "2i", 0.0996, 0.2232, 0.8802], ["Se", "2i", 0.4724, 0.8128, 0.8616], ["Se", "2i", 0.4976, 0.2602, 0.6755]], "relaxed_in": "optB86b-vdW", "starting_structure": "a measured one from the Crystallography Open Database", "before_relaxation": {"space_group": "P-1", "cell": {"a": 6.445, "b": 6.45, "c": 12.481, "alpha": 99.25, "beta": 99.44, "gamma": 103.16}, "sites": [["K", "2i", 0.0637, 0.3241, 0.1536], ["K", "2i", 0.4159, 0.7264, 0.5868], ["Sb", "2i", 0.0792, 0.1955, 0.6512], ["Sb", "2i", 0.4912, 0.7759, 0.086], ["Se", "2i", 0.0631, 0.2142, 0.4057], ["Se", "2i", 0.1036, 0.2157, 0.8792], ["Se", "2i", 0.4758, 0.8173, 0.8646], ["Se", "2i", 0.4909, 0.2526, 0.6762]]}}, "measured": ["Measured at an unlisted temperature: a = 6.445 Å, b = 6.450 Å, c = 12.481 Å, α = 99.25°, β = 99.44° and γ = 103.16° (Zeitschrift für Naturforschung B 32, 1346, 1977; COD 7221206). The relaxed volume is 0.6% smaller. In the measured cell, the relaxed fractional coordinates put every atom within 0.07 Å of its measured place."], "notes_on_the_results": {"notes": ["Relaxed KSbSe₂: space group P-1, 16 atoms in the primitive cell, 30.31 Å³ per atom, 4.37 g/cm³", "Neighbours: K1 and K2 have 7 Se at 3.21 to 3.71 Å. Sb1 and Sb2 have 4 Se at 2.59 to 3.03 Å [SbSe₄, with angles of 88 to 178°]. Se1 and Se4 have 2 Sb (1 at 2.59 to 2.61 and 1 at 3.00 to 3.03 Å) and 4 K at 3.21 to 3.71 Å. Se2 and Se3 have 2 Sb at 2.59 to 2.85 Å (92° apart) and 3 K at 3.30 to 3.42 Å. The shortest Sb–Sb distance is 3.83 Å, K–Sb 3.83 Å and K–K 3.83 Å.", "Formation energy: −0.714 eV per atom, from bcc K (space group Im-3m), rhombohedral Sb (space group R-3m) and trigonal Se (space group P3_121).", "Magnetism: no moments survive from a start with parallel spins.", "Band gap (optB86b-vdW): 1.29 eV, indirect, from the zone-boundary point k = (0.5, 0, 0) to a point near k = (−0.48, 0.21, 0.28). At their nearest, the two edges' k-points lie 0.29 Å⁻¹ apart. The least direct gap is 1.34 eV, at a point near k = (−0.48, 0.48, 0.07). Here k is in the reciprocal axes of the conventional cell."]}, "run_times": {"this_calculation": ["VASP, optB86b-vdW single point, 2 runs (16 atoms): 77 s (12 k-points, spin-polarised, light settings) and 2.3 min (40 k-points) on 32 vCPUs.", "The learned potential PET-OMat, finite-difference Hessian to precondition DFT's relaxation (16 atoms): 10 s on 4 vCPUs (AMD EPYC).", "VASP, optB86b-vdW relaxation (16 atoms, 12 k-points, 5 steps): 4.1 min on 32 vCPUs (AMD EPYC).", "VASP, optB86b-vdW single point with band energies (16 atoms, 24 k-points, bands at 252 k-points): 17 min on 32 vCPUs (AMD EPYC).", "Together these used 13 vCPU-hours."]}}